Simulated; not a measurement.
{"what": "Modifying a surface, as before an etch: added O, on bare Ta(110)", "coverage": "18 O atoms in the cell, which is 19.6 per nm², or 3/2 for each (1×1) cell of the unreconstructed face", "series": "The coverage changes, through 1, 3, 4, 6, 9, 12, 18 and 24 in the cell.", "method": "Plane-wave PAW DFT in our DFT code, with a smooth cutoff centred on 570 eV, a shifted 3×4 mesh, a dipole correction, and Gaussian smearing of 0.2 eV, extrapolated to zero. Slabs and gases were relaxed in r²SCAN+rVV10. RPBE and rev-vdW-DF2 are single points on the r²SCAN+rVV10 structures and lattice, and of those only rev-vdW-DF2 has dispersion. The cell keeps the untreated lattice, so a modified layer can be strained. Energies have no zero-point, thermal or spin–orbit terms, and none is a barrier. Each slab's energy had a search for lower electronic states, spin-polarised ones included. Each gas is the lowest of a few shapes, in each functional's own lowest spin, which needn't be the measured ground state.", "starting_surface": "Ta₆₀, over 92.0 Å². The slab was cut from the bulk crystal, with 5 atomic layers. The lowest 2 are held at the bulk's places.", "search": "Basin hopping with short anneals, on the learned potentials PET-MAD-XS and PET-MAD-S (1.6), which have no spin, tried 22,928 structures, with the added atoms on the surface, in its bonds and beneath it. From the lowest, 200 more were tried on another learned potential. The lowest structures on like materials were also tried here, first on a learned potential. The surface's own atoms could move, but none was added or lost. A structure didn't count if a molecule had come off, if two like added atoms had bonded, if one lay among the held atoms, or if it stood over 6 Å above the starting top. DFT calculated 19 of them and relaxed 2, with PET-MAD-S choosing the optimiser's steps. DFT ranked them without spin, apart from the few that had a search for lower states, and then tried 16 of the others again with spin. The lowest in this cell needn't be the real surface's form, nor one that it can reach.", "known_errors": "This kind's check against measurements passed for structures, and missed for energies and levels. In r²SCAN+rVV10, 25 bond lengths of adatoms on metals, Si and Ge were off by a mean 1.3% (0.03 Å), and the commonest site was right in all 30 layers, though for I on Ni(100) the lowest structure was a rebuilt one, and not the measured overlayer. It overbound H, O, Cl and I on metals by a mean 12% of the bond to the free atom (0.41 eV in 14 cases, against a mark of 8%), and by 28% in the four with a halogen. On those 14, rev-vdW-DF2 erred by 12% and RPBE by 5%. They take the lowest calculated coverage, which can be below the measured one. In r²SCAN+rVV10, eight changes of a work function, ionisation energy or electron affinity were off by a mean 38% (0.51 eV, against a mark of 25%), and 11 of 12 measured signs were right. The largest error was 87% (2.6 eV), for O on diamond, where the search found a rebuilt layer that the real surface needn't have. Against nine measured enthalpies of reactions among main-group gases, the bare electronic energies were off by a mean 2% (0.16 eV) in r²SCAN+rVV10, 8% in RPBE, 5% in rev-vdW-DF2 and 2% in HSE06. Against four of tungsten's fluorides, which also lack spin–orbit coupling, r²SCAN+rVV10 overbound by a mean 7% (0.9 eV). Removal energies haven't been checked against measurements, and aren't etch rates. They can jump by several eV between coverages, with how well the hole heals. Of about 1,600 whose remaining atoms another calculation also reached, a fifth were over 10% lower with the rest in its lowest known form. RPBE's removal energies can be far below the others'. In one test each on Si, TiN and HfO₂, relaxing the slabs in RPBE at its own volume raised them by 1, 5 and 19% (up to 0.65 eV), which closed under a fifth of that difference. A second search, twice as hard and from another seed, ended over 0.05 eV a cell above or below the first in 3 of 78 plain overlayers, and in 33 of 76 rebuilt layers. Those 33 differed by a median 3% of the mean reaction energy (0.04 eV), and four by over 10%. On the same structures and one k-point, VASP differed from our DFT code by a mean 0.7% in both 173 reaction energies (0.01 eV) and 100 removal energies (0.03 eV). Lower structures can still have been missed. A rebuilt layer's shift of levels depends on the structure that its search ended in, which all the methods share. In 76 such layers a second search moved it by a mean 22% (0.24 eV) in r²SCAN+rVV10, and by up to 2 eV, with a change of sign. It moved 78 plain overlayers' shifts by a mean 4%, and seven of those by 0.05 to 0.5 eV.", "lowest_structure_in_r²SCAN+rVV10": "Back bonds broken in the cell: 6. Added atoms that lie beneath a neighbour: 6. New bonds among the surface's own atoms: 6 Ta–Ta.", "reaction_energies_eV (negative is downhill)": [{"reaction": "1/2 O₂(g) → O(surface)", "mean_from_the_starting_surface": {"r²SCAN+rVV10": -4.89, "RPBE": -4.0, "rev-vdW-DF2": -4.62}, "methods_on_its_sign": "they agree", "mean_from_12_to_18_in_the_cell": {"r²SCAN+rVV10": -4.72, "RPBE": -3.66, "rev-vdW-DF2": -4.47}}, {"reaction": "O(g) → O(surface)", "mean_from_the_starting_surface": {"r²SCAN+rVV10": -7.72, "RPBE": -6.9, "rev-vdW-DF2": -7.7}, "methods_on_its_sign": "they agree"}, {"reaction": "H₂O(g) → O(surface) + H₂(g)", "mean_from_the_starting_surface": {"r²SCAN+rVV10": -2.41, "RPBE": -1.64, "rev-vdW-DF2": -2.19}, "methods_on_its_sign": "they agree"}], "taking_off_an_atom": {"about": "The energy to take one atom of the surface into the gas, alone or with ligands from within 5 Å. PET-MAD-S ranked up to 12 unlike atoms that have enough within that reach, mostly with only their own and the nearest others, and DFT relaxed what the easiest of those left behind. That had no further search, so each value is an upper bound on its reaction's energy in this cell. A lone atom was taken from a modified site. Bonds and moves are net changes, since a like atom can drop into the hole. Only these products were tried.", "from_this_surface": [{"leaves_as": "Ta(g)", "its_unpaired_electrons_in_r²SCAN+rVV10": 3, "energy_eV": {"r²SCAN+rVV10": 8.81, "RPBE": 7.26, "rev-vdW-DF2": 8.63}, "methods_on_the_sign": "they agree", "bonds_cut": {"Ta–Ta": 6, "Ta–O": 5}, "atoms_tried": 2, "largest_move_of_the_rest_Å": 0.45}, {"leaves_as": "TaO₂(g)", "its_unpaired_electrons_in_r²SCAN+rVV10": 1, "energy_eV": {"r²SCAN+rVV10": 10.15, "RPBE": 7.37, "rev-vdW-DF2": 9.29}, "methods_on_the_sign": "they agree", "bonds_cut": {"Ta–O": 7, "Ta–Ta": 6}, "net_bonds_gained_by_the_rest": {"Ta–O": -1}, "its_ligands": "It had 2 of its 2 ligands already.", "atoms_tried": 2, "largest_move_of_the_rest_Å": 0.44, "doubts": ["Some of these results are doubtful; see the notes after them."], "notes_on_the_results": {"doubts": ["It's magnetic in r²SCAN+rVV10 (1.0 μB over all atoms) but hardly or not at all in rev-vdW-DF2, so that may be r²SCAN's known excess of magnetism."]}}], "from_the_starting_surface": [{"leaves_as": "Ta(g)", "its_unpaired_electrons_in_r²SCAN+rVV10": 3, "energy_eV": {"r²SCAN+rVV10": 9.87, "RPBE": 8.85, "rev-vdW-DF2": 9.7}, "methods_on_the_sign": "they agree", "bonds_cut": {"Ta–Ta": 6}, "atoms_tried": 2, "largest_move_of_the_rest_Å": 0.15}]}, "the_modified_layer": {"about": "All in r²SCAN+rVV10, as means over each group. For the surface's own atoms, two numbers are the values before and after the modification. Bonds are judged by distance. A back bond joins two of the starting surface's atoms, other than H and terminal groups, and counts as broken once it's 25% longer or another atom has gone into it. ICOHP (more negative for a stronger covalent bond, and not a bond energy) and the bond order ICOBI come from our DFT code's own, still provisional projection, and compare only between bonds of the same elements. Bader's charges are left out where their basins are in doubt. Löwdin's depend on the projection, and show only trends.", "added_atoms": [{"atoms": "6 O, bonded to 5 Ta, with at least one of those over 0.6 Å above it", "height_over_those_Å": 0.18, "Bader_charge_e": -1.37, "Löwdin_charge_e": -0.61, "O–Ta": {"length_Å": 2.143, "range_Å": [2.1, 2.18], "ICOHP_eV": -3.33, "ICOBI": 0.37}}, {"atoms": "6 O, bonded to 3 Ta", "height_over_those_Å": 1.13, "Bader_charge_e": -1.23, "Löwdin_charge_e": -0.6, "O–Ta": {"length_Å": 2.037, "range_Å": [1.99, 2.1], "ICOHP_eV": -4.97, "ICOBI": 0.61}}, {"atoms": "6 O, bonded to 4 Ta", "height_over_those_Å": 0.7, "Bader_charge_e": -1.3, "Löwdin_charge_e": -0.72, "O–Ta": {"length_Å": 2.193, "range_Å": [2.06, 2.42], "ICOHP_eV": -3.39, "ICOBI": 0.4}}], "lowest_and_highest_added_atom_over_the_starting_top_Å": [-0.97, 1.72], "mean_distance_to_the_nearest_like_added_atom_Å": {"O": 2.61}, "the_surface's_atoms": [{"atoms": "6 Ta, bonded to 1 O of the added atoms", "rise_Å": 0.12, "Bader_charge_e": [0.11, 0.43], "change_of_Löwdin_charge_e": 0.14, "back_bonds_an_atom": {"before": 8.0, "kept": 8.0}, "kept_back_bonds": {"to": "Ta", "length_Å": [2.832, 2.914], "ICOHP_eV": [-2.11, -1.9], "ICOBI": [0.45, 0.423]}}, {"atoms": "6 Ta, bonded to 2 O of the added atoms", "rise_Å": -0.07, "Bader_charge_e": [0.11, 0.34], "change_of_Löwdin_charge_e": 0.19, "back_bonds_an_atom": {"before": 8.0, "kept": 7.0, "broken": 1.0, "new": {"Ta": 1.0}}, "kept_back_bonds": {"to": "Ta", "length_Å": [2.841, 2.851], "ICOHP_eV": [-2.07, -1.96], "ICOBI": [0.431, 0.417]}}, {"atoms": "6 Ta, bonded to 4 O of the added atoms", "rise_Å": 0.12, "Bader_charge_e": [-0.12, 1.14], "change_of_Löwdin_charge_e": 0.64, "back_bonds_an_atom": {"before": 6.0, "kept": 6.0, "new": {"Ta": 2.0}}, "kept_back_bonds": {"to": "Ta", "length_Å": [2.825, 2.924], "ICOHP_eV": [-2.38, -1.55], "ICOBI": [0.576, 0.371]}}, {"atoms": "6 Ta, bonded to 5 O of the added atoms", "rise_Å": 0.83, "Bader_charge_e": [-0.12, 1.83], "change_of_Löwdin_charge_e": 1.08, "back_bonds_an_atom": {"before": 6.0, "kept": 5.0, "broken": 1.0, "new": {"Ta": 1.0}}, "kept_back_bonds": {"to": "Ta", "length_Å": [2.836, 2.96], "ICOHP_eV": [-2.39, -1.04], "ICOBI": [0.574, 0.235]}}], "broken_back_bonds_in_the_cell": 6}, "levels_eV": {"work_function_before_and_after": {"r²SCAN+rVV10": [4.94, 4.18], "RPBE": [4.63, 3.92], "rev-vdW-DF2": [4.93, 4.41]}, "its_change": {"r²SCAN+rVV10": -0.77, "RPBE": -0.72, "rev-vdW-DF2": -0.52}}, "other_structures": {"others_that_r²SCAN+rVV10_relaxed_to_within_0.01_to_0.2_eV_a_cell": 1}, "structure": {"about": "Relaxed in r²SCAN+rVV10, in Cartesian Å, and without its 36 deepest atoms.", "cell": [[10.924, 0.0, 0.0], [-3.972, 8.427, 0.0], [0.0, 0.0, 29.0]], "added": ["O 6.45 7.57 12.92", "O 0.00 1.95 12.92", "O 0.99 7.57 12.92", "O 0.49 4.76 12.92", "O 5.46 1.95 12.92", "O 5.95 4.76 12.92", "O 8.00 1.40 12.37", "O -1.93 7.02 12.37", "O 2.54 1.40 12.37", "O 3.53 7.02 12.37", "O 8.50 4.21 12.37", "O 3.04 4.21 12.37", "O 7.33 0.04 10.23", "O 7.82 2.85 10.23", "O -2.60 5.66 10.23", "O 1.86 0.04 10.23", "O 2.36 2.85 10.23", "O 2.86 5.66 10.23"], "others": ["Ta 7.27 5.95 12.03", "Ta 0.81 0.33 12.03", "Ta 1.31 3.14 12.03", "Ta 1.81 5.95 12.03", "Ta 6.28 0.33 12.03", "Ta 6.77 3.14 12.03", "Ta 5.14 7.95 11.32", "Ta 9.61 2.34 11.32", "Ta -0.82 5.15 11.32", "Ta -0.32 7.95 11.32", "Ta 4.15 2.34 11.32", "Ta 4.64 5.15 11.32", "Ta 5.96 2.86 9.10", "Ta 6.45 5.67 9.10", "Ta 0.00 0.06 9.10", "Ta 0.50 2.86 9.10", "Ta 0.99 5.67 9.10", "Ta 5.46 0.06 9.10", "Ta 3.97 6.90 8.90", "Ta 8.44 1.28 8.90", "Ta 8.94 4.09 8.90", "Ta -1.49 6.90 8.90", "Ta 2.98 1.28 8.90", "Ta 3.48 4.09 8.90"]}, "run_times": ["r²SCAN+rVV10 relaxation of the starting surface in our DFT code, with other functionals' single points (60 atoms): 2,063 s on 32 vCPUs (Intel Xeon).", "r²SCAN+rVV10 relaxations of a gas in our DFT code, with other functionals' single points, 6 runs (1 to 3 atoms): 29 to 800 s each on 8 vCPUs (AMD EPYC).", "relaxations with the treatment undone, on the learned potential PET-MAD-S (1.6): 15 s on 32 vCPUs (AMD EPYC 9755).", "r²SCAN+rVV10 relaxations of the surfaces that products leave behind, in our DFT code, with other functionals' single points (59 atoms): 3,716 s on 32 vCPUs (Intel Xeon).", "basin hopping on the learned potentials PET-MAD-XS and PET-MAD-S (1.6), 2 runs (78 atoms): 1,670 to 2,191 s each on 16 vCPUs (AMD EPYC).", "random changes to structures, with no calculation: 8 s on 4 vCPUs (AMD EPYC).", "relaxations with a learned potential, and not DFT, 2 runs (78 atoms): 1 to 29 s each on one shared H100.", "r²SCAN+rVV10 relaxations of a coverage's candidates in our DFT code, with other functionals' single points, 2 runs (78 atoms): 4,231 to 9,639 s each on 32 vCPUs (AMD EPYC).", "r²SCAN+rVV10 relaxations of the surfaces that products leave behind, in our DFT code, with other functionals' single points (75 atoms): 9,324 s on 60 vCPUs (Intel Xeon)."]}